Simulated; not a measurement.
{"formula": "CaCrZr2N4", "space_group": "Cmcm", "property": "altermagnetism and spin splitting", "method": {"name": "r²SCAN", "program": "dft", "known_error": "Its classing of a given order agreed with a second analysis for all 137 antiferromagnets in our tests, so it is as sure as the calculated order and structure."}, "notes": ["The remaining notes are on the crystal's structure and ground state.", "r²SCAN can give a metal moments that are too large, or that the real one lacks, and can choose the wrong order."], "caution": "The crystal's structure or ground state is in some doubt; see the notes after the results.", "values": {"is_altermagnet": false, "largest_spin_moment_within_a_sphere_μB": 1.75}, "structure": {"cell": {"a": 3.234, "b": 11.148, "c": 11.208}, "sites": [["Ca", "4c", 0, 0.101, 0.25], ["Cr", "4c", 0, 0.8338, 0.25], ["Zr", "8f", 0, 0.3696, 0.0428], ["N", "4a", 0, 0, 0], ["N", "4c", 0, 0.4264, 0.25], ["N", "8f", 0, 0.2656, 0.616]], "relaxed_in": "r²SCAN", "starting_structure": "a calculated one from the Alexandria database"}, "ground_state": {"method": "r²SCAN", "program": "dft", "energy_above_hull_meV_per_atom": 139, "magnetic_order": "antiferromagnetic"}, "notes_on_the_results": {"notes": ["In the calculated order, spins are parallel out to 5.80 Å, and opposed in all of the Cr–Cr pairs at 6.12 Å and in none at 6.47 Å. The real crystal's pattern can be another.", "It isn't an altermagnet, since an inversion takes one spin's atoms to the other's, which makes the two spins' bands the same at every k-point. None of the orders that were searched is one.", "The remaining notes are on the crystal's structure and ground state.", "Without a U, r²SCAN may turn an insulating nitride with moments into a metal: in our tests HSE06 opened a gap of over 0.3 eV in 12 of 40 such metals."]}}